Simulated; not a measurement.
{"material": "amorphous Al₀.₅Ho₀.₅O₁.₂₉N₀.₁₄ on 4H-SiC", "family": "amorphous insulators on GaN and silicon carbide", "design": {"channel": "4H-SiC", "host": "Ho", "guest": "Al", "share": 0.5, "nitrogen": 0.1}, "what": "one periodic stack of amorphous Al₀.₅Ho₀.₅O₁.₂₉N₀.₁₄ and 4H-SiC(0001), with two interfaces", "formula": "Al22Ho22C120H24N8O66Si120", "method": "Quenched from the melt with the learned potential PET-MAD, and partly relaxed in r²SCAN (our DFT code) with the channel's inner planes held. The barriers use this stack's line-up, HSE06 edges for the channel, and dielectric-dependent PBE0 edges for the vibrating glass. The channel is two mirrored halves, whose backs are capped with hydrogen and face each other across a gap.", "check_against_measurements": {"summary": "Barriers for holes were compared with 18 photoemission values from three groups, mostly of simple oxides on GaN. A change of insulator within one group's values was 0.63 eV off, against 1.03 eV for predicting no change, but among the metal oxides alone it was hardly better than predicting no change. Barriers for electrons failed the same check (1.6 eV off, no better than no change), and oxynitrides, the interface's own dipole and the other properties are unchecked.", "properties": {"barrier for holes": {"bar": "missed, with an error in a change of 0.63 eV, where 0.5 was allowed and predicting no change gives 1.03", "least_change_taken_as_resolved": "0.65 eV"}}, "failed": {"barrier for electrons": "an error in a change of 1.63 eV, against a bar of 0.50 and 1.60 for predicting no change"}}, "known_limit": "Against 12 measured cases on GaN and SiC, ten of this method's conduction edges were within about 0.8 eV, as often high as low. MgO's was about 3 eV too low, and that of an oxide of Al and Ti 1.5 eV too high. So a change in the barrier for electrons between insulators was no better than predicting none. Where our DFT code holds a lanthanide's 4f shell in the core, it uses pslibrary's PAW files with an added f projector. That projector was set by agreement with VASP, so a repeat in VASP isn't wholly independent.", "caveats": ["The learned potential treated Ho as Y. DFT has Ho with its 4f shell in the core, so the edges leave out any 4f levels.", "By our own rule, a cell is partly crystallised if its cations' strongest Bragg peak is over half a perfect crystal's. Glassy ones have 0.15 to 0.4 of it, and some lie between.", "The hybrid's gaps of these glasses can miss those of real films by about 2 eV either way. Silica's is 9.9 eV against a measured 8.9 (Afanas'ev and Stesmans, 2000), and MgO's barriers on GaN are 2.3 eV for holes and 0.1 for electrons, against a measured 1.2 and 2.8 (Supardan and colleagues, 2019)."], "against_photoemission": "This very pair wasn't compared. In the check's Al₂O₃ on 4H-SiC, the insulator's conduction edge over the channel's valence edge is 0.82 eV below one group's measured value, and the barrier for holes is 0.71 eV above one group's measured value. In the check's Al₂Hf₂O₇ on 4H-SiC, the insulator's conduction edge over the channel's valence edge is 0.24 eV below one group's measured value, and the barrier for holes is 1.01 eV above one group's measured value. Nitrogen moves the valence edge, and this design may miss by another amount.", "quench_ps": 13.8, "partly_crystallised": false, "strongest_bragg_peak_of_the_cations": 0.248, "barriers_ev": {"electrons": 0.728, "holes": 1.452}, "r2scan_gap_at_one_k_point_ev": 2.451, "largest_force_left_ev_angstrom": 0.028, "structure_from_learned_potential": {"lattice_angstrom": [[9.228, 5.328, 0.0], [-9.228, 5.328, 0.0], [0.0, 0.0, 45.984]], "sites_fractional": [["Si", 0.0025, 0.5041, 0.5952], ["Si", 0.1695, 0.8391, 0.596], ["Si", 0.0058, 0.0026, 0.5966], ["Si", 0.1649, 0.3364, 0.5936], ["Si", 0.3371, 0.6751, 0.597], ["Si", 0.334, 0.1675, 0.593], ["Si", 0.4964, 0.4982, 0.5959], ["Si", 0.6634, 0.8302, 0.5968], ["Si", 0.5018, 0.0001, 0.5941], ["Si", 0.6656, 0.3358, 0.5974], ["Si", 0.8377, 0.669, 0.5966], ["Si", 0.8315, 0.1674, 0.5981], ["C", 0.169, 0.6706, 0.5825], ["C", 0.3357, 0.0024, 0.581], ["C", 0.1668, 0.1698, 0.5812], ["C", 0.3337, 0.5045, 0.5829], ["C", 0.502, 0.8341, 0.5814], ["C", 0.501, 0.3359, 0.582], ["C", 0.6661, 0.6643, 0.5835], ["C", 0.8339, 0.9998, 0.5843], ["C", 0.6679, 0.17, 0.5829], ["C", 0.8337, 0.5008, 0.5829], ["C", 0.0014, 0.8356, 0.5822], ["C", 0.9979, 0.3339, 0.5822], ["Si", 0.1673, 0.6675, 0.5414], ["Si", 0.3337, 0.0001, 0.5406], ["Si", 0.166, 0.1668, 0.5405], ["Si", 0.3337, 0.5013, 0.5412], ["Si", 0.5003, 0.8332, 0.5409], ["Si", 0.5008, 0.3341, 0.5409], ["Si", 0.6665, 0.6661, 0.5416], ["Si", 0.8331, 0.9999, 0.5421], ["Si", 0.6673, 0.1677, 0.5415], ["Si", 0.8333, 0.5001, 0.5415], ["Si", 0.9999, 0.8336, 0.5413], ["Si", 0.999, 0.333, 0.541], ["C", 0.1667, 0.5, 0.5276], ["C", 0.3333, 0.8333, 0.5276], ["C", 0.1667, 1.0, 0.5276], ["C", 0.3333, 0.3333, 0.5276], ["C", 0.5, 0.6667, 0.5276], ["C", 0.5, 0.1667, 0.5276], ["C", 0.6667, 0.5, 0.5276], ["C", 0.8333, 0.8333, 0.5276], ["C", 0.6667, 1.0, 0.5276], ["C", 0.8333, 0.3333, 0.5276], ["C", 0.0, 0.6667, 0.5276], ["C", 0.0, 0.1667, 0.5276], ["Si", 0.1667, 0.5, 0.4864], ["Si", 0.3333, 0.8333, 0.4864], ["Si", 0.1667, 1.0, 0.4864], ["Si", 0.3333, 0.3333, 0.4864], ["Si", 0.5, 0.6667, 0.4864], ["Si", 0.5, 0.1667, 0.4864], ["Si", 0.6667, 0.5, 0.4864], ["Si", 0.8333, 0.8333, 0.4864], ["Si", 0.6667, 1.0, 0.4864], ["Si", 0.8333, 0.3333, 0.4864], ["Si", 0.0, 0.6667, 0.4864], ["Si", 0.0, 0.1667, 0.4864], ["C", 0.1667, 0.6667, 0.4727], ["C", 0.3333, 0.0, 0.4727], ["C", 0.1667, 0.1667, 0.4727], ["C", 0.3333, 0.5, 0.4727], ["C", 0.5, 0.8333, 0.4727], ["C", 0.5, 0.3333, 0.4727], ["C", 0.6667, 0.6667, 0.4727], ["C", 0.8333, 0.0, 0.4727], ["C", 0.6667, 0.1667, 0.4727], ["C", 0.8333, 0.5, 0.4727], ["C", 0.0, 0.8333, 0.4727], ["C", 0.0, 0.3333, 0.4727], ["Si", 0.1667, 0.6667, 0.4317], ["Si", 0.3333, 0.0, 0.4317], ["Si", 0.1667, 0.1667, 0.4317], ["Si", 0.3333, 0.5, 0.4317], ["Si", 0.5, 0.8333, 0.4317], ["Si", 0.5, 0.3333, 0.4317], ["Si", 0.6667, 0.6667, 0.4317], ["Si", 0.8333, 0.0, 0.4317], ["Si", 0.6667, 0.1667, 0.4317], ["Si", 0.8333, 0.5, 0.4317], ["Si", 0.0, 0.8333, 0.4317], ["Si", 0.0, 0.3333, 0.4317], ["C", 1.0, 0.5, 0.4181], ["C", 0.1667, 0.8333, 0.4181], ["C", 0.0, 0.0, 0.4181], ["C", 0.1667, 0.3333, 0.4181], ["C", 0.3333, 0.6667, 0.4181], ["C", 0.3333, 0.1667, 0.4181], ["C", 0.5, 0.5, 0.4181], ["C", 0.6667, 0.8333, 0.4181], ["C", 0.5, 1.0, 0.4181], ["C", 0.6667, 0.3333, 0.4181], ["C", 0.8333, 0.6667, 0.4181], ["C", 0.8333, 0.1667, 0.4181], ["Si", 1.0, 0.5, 0.3769], ["Si", 0.1667, 0.8333, 0.3769], ["Si", 0.0, 0.0, 0.3769], ["Si", 0.1667, 0.3333, 0.3769], ["Si", 0.3333, 0.6667, 0.3769], ["Si", 0.3333, 0.1667, 0.3769], ["Si", 0.5, 0.5, 0.3769], ["Si", 0.6667, 0.8333, 0.3769], ["Si", 0.5, 1.0, 0.3769], ["Si", 0.6667, 0.3333, 0.3769], ["Si", 0.8333, 0.6667, 0.3769], ["Si", 0.8333, 0.1667, 0.3769], ["C", 0.1667, 0.6667, 0.3632], ["C", 0.3333, 0.0, 0.3632], ["C", 0.1667, 0.1667, 0.3632], ["C", 0.3333, 0.5, 0.3632], ["C", 0.5, 0.8333, 0.3632], ["C", 0.5, 0.3333, 0.3632], ["C", 0.6667, 0.6667, 0.3632], ["C", 0.8333, 0.0, 0.3632], ["C", 0.6667, 0.1667, 0.3632], ["C", 0.8333, 0.5, 0.3632], ["C", 0.0, 0.8333, 0.3632], ["C", 0.0, 0.3333, 0.3632], ["H", 0.1667, 0.6667, 0.3399], ["H", 0.3333, 0.0, 0.3399], ["H", 0.1667, 0.1667, 0.3399], ["H", 0.3333, 0.5, 0.3399], ["H", 0.5, 0.8333, 0.3399], ["H", 0.5, 0.3333, 0.3399], ["H", 0.6667, 0.6667, 0.3399], ["H", 0.8333, 0.0, 0.3399], ["H", 0.6667, 0.1667, 0.3399], ["H", 0.8333, 0.5, 0.3399], ["H", 0.0, 0.8333, 0.3399], ["H", 0.0, 0.3333, 0.3399], ["Si", 0.0026, 0.5078, 0.9979], ["Si", 0.1699, 0.8356, 0.9992], ["Si", 0.9971, 0.0026, 0.9993], ["Si", 0.165, 0.335, 0.0023], ["Si", 0.3334, 0.6674, 0.9989], ["Si", 0.3347, 0.1729, 0.9982], ["Si", 0.5008, 0.5021, 0.0029], ["Si", 0.6666, 0.8344, 0.0013], ["Si", 0.5003, 0.0029, 0.9947], ["Si", 0.6711, 0.3409, 0.998], ["Si", 0.8374, 0.6702, 0.0026], ["Si", 0.835, 0.1712, 0.0002], ["C", 0.1685, 0.6697, 0.0133], ["C", 0.3363, 0.005, 0.0116], ["C", 0.1661, 0.1681, 0.0136], ["C", 0.3333, 0.5011, 0.0143], ["C", 0.4998, 0.8367, 0.0123], ["C", 0.5022, 0.3356, 0.0135], ["C", 0.6676, 0.6685, 0.0149], ["C", 0.8322, 0.0028, 0.0137], ["C", 0.6662, 0.1696, 0.0115], ["C", 0.8358, 0.5027, 0.0138], ["C", 0.0035, 0.8384, 0.0136], ["C", 0.0002, 0.3381, 0.0137], ["Si", 0.1669, 0.6673, 0.0543], ["Si", 0.3346, 0.0011, 0.0535], ["Si", 0.1666, 0.1664, 0.0547], ["Si", 0.3331, 0.5003, 0.0553], ["Si", 0.4995, 0.8348, 0.054], ["Si", 0.5004, 0.333, 0.0546], ["Si", 0.6666, 0.6668, 0.0556], ["Si", 0.8331, 0.0007, 0.0548], ["Si", 0.6658, 0.1667, 0.0536], ["Si", 0.8339, 0.4998, 0.0547], ["Si", 0.0014, 0.8346, 0.0547], ["Si", 0.9998, 0.3344, 0.0548], ["C", 0.1667, 0.5, 0.0683], ["C", 0.3333, 0.8333, 0.0683], ["C", 0.1667, 1.0, 0.0683], ["C", 0.3333, 0.3333, 0.0683], ["C", 0.5, 0.6667, 0.0683], ["C", 0.5, 0.1667, 0.0683], ["C", 0.6667, 0.5, 0.0683], ["C", 0.8333, 0.8333, 0.0683], ["C", 0.6667, 1.0, 0.0683], ["C", 0.8333, 0.3333, 0.0683], ["C", 0.0, 0.6667, 0.0683], ["C", 0.0, 0.1667, 0.0683], ["Si", 0.1667, 0.5, 0.1095], ["Si", 0.3333, 0.8333, 0.1095], ["Si", 0.1667, 1.0, 0.1095], ["Si", 0.3333, 0.3333, 0.1095], ["Si", 0.5, 0.6667, 0.1095], ["Si", 0.5, 0.1667, 0.1095], ["Si", 0.6667, 0.5, 0.1095], ["Si", 0.8333, 0.8333, 0.1095], ["Si", 0.6667, 1.0, 0.1095], ["Si", 0.8333, 0.3333, 0.1095], ["Si", 0.0, 0.6667, 0.1095], ["Si", 0.0, 0.1667, 0.1095], ["C", 0.1667, 0.6667, 0.1232], ["C", 0.3333, 0.0, 0.1232], ["C", 0.1667, 0.1667, 0.1232], ["C", 0.3333, 0.5, 0.1232], ["C", 0.5, 0.8333, 0.1232], ["C", 0.5, 0.3333, 0.1232], ["C", 0.6667, 0.6667, 0.1232], ["C", 0.8333, 0.0, 0.1232], ["C", 0.6667, 0.1667, 0.1232], ["C", 0.8333, 0.5, 0.1232], ["C", 0.0, 0.8333, 0.1232], ["C", 0.0, 0.3333, 0.1232], ["Si", 0.1667, 0.6667, 0.1643], ["Si", 0.3333, 0.0, 0.1643], ["Si", 0.1667, 0.1667, 0.1643], ["Si", 0.3333, 0.5, 0.1643], ["Si", 0.5, 0.8333, 0.1643], ["Si", 0.5, 0.3333, 0.1643], ["Si", 0.6667, 0.6667, 0.1643], ["Si", 0.8333, 0.0, 0.1643], ["Si", 0.6667, 0.1667, 0.1643], ["Si", 0.8333, 0.5, 0.1643], ["Si", 0.0, 0.8333, 0.1643], ["Si", 0.0, 0.3333, 0.1643], ["C", 1.0, 0.5, 0.1778], ["C", 0.1667, 0.8333, 0.1778], ["C", 0.0, 0.0, 0.1778], ["C", 0.1667, 0.3333, 0.1778], ["C", 0.3333, 0.6667, 0.1778], ["C", 0.3333, 0.1667, 0.1778], ["C", 0.5, 0.5, 0.1778], ["C", 0.6667, 0.8333, 0.1778], ["C", 0.5, 1.0, 0.1778], ["C", 0.6667, 0.3333, 0.1778], ["C", 0.8333, 0.6667, 0.1778], ["C", 0.8333, 0.1667, 0.1778], ["Si", 1.0, 0.5, 0.219], ["Si", 0.1667, 0.8333, 0.219], ["Si", 0.0, 0.0, 0.219], ["Si", 0.1667, 0.3333, 0.219], ["Si", 0.3333, 0.6667, 0.219], ["Si", 0.3333, 0.1667, 0.219], ["Si", 0.5, 0.5, 0.219], ["Si", 0.6667, 0.8333, 0.219], ["Si", 0.5, 1.0, 0.219], ["Si", 0.6667, 0.3333, 0.219], ["Si", 0.8333, 0.6667, 0.219], ["Si", 0.8333, 0.1667, 0.219], ["C", 0.1667, 0.6667, 0.2327], ["C", 0.3333, 0.0, 0.2327], ["C", 0.1667, 0.1667, 0.2327], ["C", 0.3333, 0.5, 0.2327], ["C", 0.5, 0.8333, 0.2327], ["C", 0.5, 0.3333, 0.2327], ["C", 0.6667, 0.6667, 0.2327], ["C", 0.8333, 0.0, 0.2327], ["C", 0.6667, 0.1667, 0.2327], ["C", 0.8333, 0.5, 0.2327], ["C", 0.0, 0.8333, 0.2327], ["C", 0.0, 0.3333, 0.2327], ["H", 0.1667, 0.6667, 0.256], ["H", 0.3333, 0.0, 0.256], ["H", 0.1667, 0.1667, 0.256], ["H", 0.3333, 0.5, 0.256], ["H", 0.5, 0.8333, 0.256], ["H", 0.5, 0.3333, 0.256], ["H", 0.6667, 0.6667, 0.256], ["H", 0.8333, 0.0, 0.256], ["H", 0.6667, 0.1667, 0.256], ["H", 0.8333, 0.5, 0.256], ["H", 0.0, 0.8333, 0.256], ["H", 0.0, 0.3333, 0.256], ["N", 0.1827, 0.8559, 0.6325], ["Ho", 0.8391, 0.9776, 0.6595], ["O", 0.1521, 0.001, 0.8534], ["O", 0.1692, 0.8325, 0.9634], ["O", 0.8395, 0.9373, 0.7604], ["O", 0.1459, 0.747, 0.8475], ["O", 0.1183, 0.1662, 0.7542], ["O", 0.6527, 0.3368, 0.633], ["O", 0.6806, 0.4468, 0.8303], ["O", 0.0127, 0.3366, 0.9118], ["O", 0.5801, 0.2131, 0.78], ["O", 0.5448, 0.2489, 0.8845], ["O", 0.904, 0.2212, 0.7845], ["Al", 0.3316, 0.361, 0.9503], ["Ho", 0.5653, 0.3232, 0.7433], ["Ho", 0.1437, 0.9914, 0.9377], ["O", 0.4972, 0.9857, 0.7417], ["O", 0.6537, 0.8146, 0.6323], ["Al", 0.8052, 0.7738, 0.781], ["O", 0.6277, 0.96, 0.6827], ["O", 0.1646, 0.3406, 0.9651], ["Ho", 0.3212, 0.7754, 0.9288], ["O", 0.2659, 0.5915, 0.8866], ["O", 0.4995, 0.9883, 0.6296], ["Al", 0.8891, 0.4037, 0.7047], ["Ho", 0.9196, 0.5838, 0.8449], ["Al", 0.4524, 0.5592, 0.7331], ["Ho", 0.7737, 0.2977, 0.8064], ["O", 0.8469, 0.6659, 0.6321], ["O", 0.1446, 0.274, 0.8682], ["O", 0.4799, 0.4553, 0.7591], ["Al", 0.1846, 0.4074, 0.895], ["Al", 0.1077, 0.9769, 0.8162], ["O", 0.4391, 0.8828, 0.7989], ["Al", 0.9651, 0.1012, 0.7773], ["O", 0.3774, 0.0336, 0.6717], ["O", 0.9594, 0.8058, 0.8036], ["Ho", 0.918, 0.8577, 0.7192], ["O", 0.3847, 0.3045, 0.8446], ["Al", 0.1975, 0.0222, 0.6557], ["N", 0.3338, 0.1951, 0.9606], ["Ho", 0.5102, 0.6188, 0.8933], ["O", 0.8556, 0.1823, 0.964], ["Al", 0.5532, 0.0885, 0.8739], ["O", 0.9881, 0.0036, 0.9641], ["O", 0.869, 0.4802, 0.8896], ["Ho", 0.3407, 0.7146, 0.8413], ["Al", 0.2255, 0.0827, 0.7598], ["O", 0.0284, 0.0116, 0.6322], ["Ho", 0.0306, 0.6803, 0.6634], ["O", 0.5185, 0.7486, 0.7391], ["Al", 0.0052, 0.3455, 0.9502], ["Ho", 0.6718, 0.5483, 0.6644], ["O", 0.6429, 0.7091, 0.7964], ["Ho", 0.6256, 0.1563, 0.6625], ["O", 0.2706, 0.5179, 0.814], ["O", 0.7257, 0.2427, 0.7124], ["N", 0.7099, 0.1346, 0.8963], ["O", 0.1647, 0.342, 0.6309], ["Al", 0.6702, 0.661, 0.9518], ["O", 0.332, 0.6564, 0.9641], ["O", 0.0398, 0.0986, 0.8109], ["O", 0.0815, 0.8939, 0.6839], ["Ho", 0.3037, 0.9387, 0.7154], ["Al", 0.5446, 0.3025, 0.8492], ["O", 0.3512, 0.6999, 0.6326], ["Al", 0.3084, 0.3162, 0.6456], ["O", 0.827, 0.6715, 0.9669], ["O", 0.8238, 0.4992, 0.6842], ["O", 0.8329, 0.677, 0.7518], ["O", 0.7015, 0.6329, 0.9163], ["Al", 0.2451, 0.1819, 0.8687], ["O", 0.3225, 0.1734, 0.6286], ["O", 0.2274, 0.2049, 0.6751], ["Ho", 0.9136, 0.6029, 0.9291], ["O", 0.0133, 0.5383, 0.7278], ["Al", 0.338, 0.8601, 0.6509], ["O", 0.7516, 0.7666, 0.6834], ["O", 0.9456, 0.5172, 0.8012], ["O", 0.5506, 0.14, 0.835], ["O", 0.6739, 0.8176, 0.9655], ["Ho", 0.0824, 0.319, 0.8251], ["Al", 0.4452, 0.0564, 0.8006], ["Ho", 0.5211, 0.2031, 0.9323], ["O", 0.673, 0.3544, 0.9625], ["O", 0.2526, 0.7346, 0.7496], ["Al", 0.8629, 0.3104, 0.8866], ["O", 0.013, 0.4999, 0.6312], ["Al", 0.4329, 0.8238, 0.7623], ["O", 0.1183, 0.9059, 0.7435], ["Ho", 0.6908, 0.996, 0.9342], ["O", 0.2696, 0.1067, 0.9007], ["O", 0.9174, 0.0649, 0.7044], ["Ho", 0.1354, 0.2615, 0.7112], ["Ho", 0.0344, 0.6869, 0.7689], ["O", 0.3293, 0.4077, 0.9143], ["O", 0.5091, 0.6588, 0.8494], ["N", 0.002, 0.5049, 0.9608], ["Ho", 0.704, 0.0211, 0.7274], ["O", 0.4702, 0.4768, 0.6331], ["N", 0.8383, 0.1782, 0.6358], ["Ho", 0.4983, 0.7248, 0.6737], ["O", 0.5271, 0.8017, 0.9138], ["O", 0.0123, 0.3643, 0.6847], ["Al", 0.2017, 0.6153, 0.7188], ["O", 0.5004, 0.5097, 0.9656], ["Ho", 0.4852, 0.5161, 0.8122], ["Al", 0.2018, 0.8886, 0.8743], ["O", 0.3859, 0.9257, 0.8778], ["N", 0.5026, 0.0036, 0.9565], ["O", 0.9097, 0.338, 0.8482], ["N", 0.2679, 0.7359, 0.6856], ["O", 0.2638, 0.4925, 0.7246], ["N", 0.2722, 0.0425, 0.7947], ["Al", 0.0033, 0.3425, 0.6469], ["O", 0.3562, 0.1641, 0.7316], ["O", 0.1059, 0.8004, 0.9069], ["O", 0.4985, 0.5311, 0.6964]]}, "structure_after_r2scan": {"lattice_angstrom": [[9.228, 5.328, 0.0], [-9.228, 5.328, 0.0], [0.0, 0.0, 45.984]], "sites_fractional": [["Si", 0.0019, 0.4999, 0.5956], ["Si", 0.1684, 0.8354, 0.5963], ["Si", 0.0047, 0.9991, 0.5968], ["Si", 0.1652, 0.3335, 0.5942], ["Si", 0.3365, 0.6719, 0.5967], ["Si", 0.3333, 0.1646, 0.5938], ["Si", 0.4954, 0.4948, 0.5961], ["Si", 0.6629, 0.8269, 0.5967], ["Si", 0.5005, 0.9969, 0.5943], ["Si", 0.6642, 0.3318, 0.5978], ["Si", 0.837, 0.6657, 0.5968], ["Si", 0.8303, 0.1631, 0.5985], ["C", 0.1678, 0.6671, 0.5827], ["C", 0.3347, 0.9998, 0.5814], ["C", 0.1666, 0.1672, 0.5817], ["C", 0.333, 0.5016, 0.583], ["C", 0.5016, 0.8319, 0.5813], ["C", 0.5, 0.3327, 0.5823], ["C", 0.6655, 0.6614, 0.5836], ["C", 0.8333, 0.9969, 0.5843], ["C", 0.667, 0.1667, 0.5832], ["C", 0.8332, 0.4976, 0.5832], ["C", 0.0005, 0.8327, 0.5824], ["C", 0.9978, 0.3307, 0.5826], ["Si", 0.167, 0.667, 0.5415], ["Si", 0.3335, 0.9999, 0.5408], ["Si", 0.166, 0.1664, 0.5408], ["Si", 0.3335, 0.5008, 0.5413], ["Si", 0.5003, 0.8329, 0.5409], ["Si", 0.5006, 0.3335, 0.5412], ["Si", 0.6664, 0.6654, 0.5417], ["Si", 0.8331, 0.9993, 0.5421], ["Si", 0.6671, 0.167, 0.5417], ["Si", 0.8331, 0.4994, 0.5417], ["Si", 0.9999, 0.833, 0.5414], ["Si", 0.999, 0.3324, 0.5413], ["C", 0.1667, 0.5, 0.5276], ["C", 0.3333, 0.8333, 0.5276], ["C", 0.1667, 1.0, 0.5276], ["C", 0.3333, 0.3333, 0.5276], ["C", 0.5, 0.6667, 0.5276], ["C", 0.5, 0.1667, 0.5276], ["C", 0.6667, 0.5, 0.5276], ["C", 0.8333, 0.8333, 0.5276], ["C", 0.6667, 1.0, 0.5276], ["C", 0.8333, 0.3333, 0.5276], ["C", 0.0, 0.6667, 0.5276], ["C", 0.0, 0.1667, 0.5276], ["Si", 0.1667, 0.5, 0.4864], ["Si", 0.3333, 0.8333, 0.4864], ["Si", 0.1667, 1.0, 0.4864], ["Si", 0.3333, 0.3333, 0.4864], ["Si", 0.5, 0.6667, 0.4864], ["Si", 0.5, 0.1667, 0.4864], ["Si", 0.6667, 0.5, 0.4864], ["Si", 0.8333, 0.8333, 0.4864], ["Si", 0.6667, 1.0, 0.4864], ["Si", 0.8333, 0.3333, 0.4864], ["Si", 0.0, 0.6667, 0.4864], ["Si", 0.0, 0.1667, 0.4864], ["C", 0.1667, 0.6667, 0.4727], ["C", 0.3333, 0.0, 0.4727], ["C", 0.1667, 0.1667, 0.4727], ["C", 0.3333, 0.5, 0.4727], ["C", 0.5, 0.8333, 0.4727], ["C", 0.5, 0.3333, 0.4727], ["C", 0.6667, 0.6667, 0.4727], ["C", 0.8333, 0.0, 0.4727], ["C", 0.6667, 0.1667, 0.4727], ["C", 0.8333, 0.5, 0.4727], ["C", 0.0, 0.8333, 0.4727], ["C", 0.0, 0.3333, 0.4727], ["Si", 0.1667, 0.6667, 0.4317], ["Si", 0.3333, 0.0, 0.4317], ["Si", 0.1667, 0.1667, 0.4317], ["Si", 0.3333, 0.5, 0.4317], ["Si", 0.5, 0.8333, 0.4317], ["Si", 0.5, 0.3333, 0.4317], ["Si", 0.6667, 0.6667, 0.4317], ["Si", 0.8333, 0.0, 0.4317], ["Si", 0.6667, 0.1667, 0.4317], ["Si", 0.8333, 0.5, 0.4317], ["Si", 0.0, 0.8333, 0.4317], ["Si", 0.0, 0.3333, 0.4317], ["C", 1.0, 0.5, 0.4181], ["C", 0.1667, 0.8333, 0.4181], ["C", 0.0, 0.0, 0.4181], ["C", 0.1667, 0.3333, 0.4181], ["C", 0.3333, 0.6667, 0.4181], ["C", 0.3333, 0.1667, 0.4181], ["C", 0.5, 0.5, 0.4181], ["C", 0.6667, 0.8333, 0.4181], ["C", 0.5, 1.0, 0.4181], ["C", 0.6667, 0.3333, 0.4181], ["C", 0.8333, 0.6667, 0.4181], ["C", 0.8333, 0.1667, 0.4181], ["Si", 1.0, 0.5, 0.3769], ["Si", 0.1667, 0.8333, 0.3769], ["Si", 0.0, 0.0, 0.3769], ["Si", 0.1667, 0.3333, 0.3769], ["Si", 0.3333, 0.6667, 0.3769], ["Si", 0.3333, 0.1667, 0.3769], ["Si", 0.5, 0.5, 0.3769], ["Si", 0.6667, 0.8333, 0.3769], ["Si", 0.5, 1.0, 0.3769], ["Si", 0.6667, 0.3333, 0.3769], ["Si", 0.8333, 0.6667, 0.3769], ["Si", 0.8333, 0.1667, 0.3769], ["C", 0.1667, 0.6667, 0.3632], ["C", 0.3333, 0.0, 0.3632], ["C", 0.1667, 0.1667, 0.3632], ["C", 0.3333, 0.5, 0.3632], ["C", 0.5, 0.8333, 0.3632], ["C", 0.5, 0.3333, 0.3632], ["C", 0.6667, 0.6667, 0.3632], ["C", 0.8333, 0.0, 0.3632], ["C", 0.6667, 0.1667, 0.3632], ["C", 0.8333, 0.5, 0.3632], ["C", 0.0, 0.8333, 0.3632], ["C", 0.0, 0.3333, 0.3632], ["H", 0.1667, 0.6667, 0.3399], ["H", 0.3333, 0.0, 0.3399], ["H", 0.1667, 0.1667, 0.3399], ["H", 0.3333, 0.5, 0.3399], ["H", 0.5, 0.8333, 0.3399], ["H", 0.5, 0.3333, 0.3399], ["H", 0.6667, 0.6667, 0.3399], ["H", 0.8333, 0.0, 0.3399], ["H", 0.6667, 0.1667, 0.3399], ["H", 0.8333, 0.5, 0.3399], ["H", 0.0, 0.8333, 0.3399], ["H", 0.0, 0.3333, 0.3399], ["Si", 0.0004, 0.5045, 0.9978], ["Si", 0.1688, 0.8335, 0.9997], ["Si", 0.9961, 0.0004, 0.9994], ["Si", 0.1636, 0.3328, 0.0024], ["Si", 0.3319, 0.6652, 0.9994], ["Si", 0.3325, 0.1699, 0.9988], ["Si", 0.4988, 0.4994, 0.0028], ["Si", 0.6657, 0.8315, 0.0012], ["Si", 0.4985, 0.0003, 0.9951], ["Si", 0.6681, 0.3375, 0.9979], ["Si", 0.8355, 0.6674, 0.002], ["Si", 0.8336, 0.1683, 0.0001], ["C", 0.1668, 0.6672, 0.0134], ["C", 0.3349, 0.0027, 0.012], ["C", 0.1644, 0.1661, 0.0138], ["C", 0.3319, 0.4991, 0.0144], ["C", 0.4994, 0.8347, 0.0124], ["C", 0.5007, 0.3336, 0.0136], ["C", 0.6664, 0.666, 0.0147], ["C", 0.831, 0.0005, 0.0136], ["C", 0.6652, 0.1675, 0.0114], ["C", 0.8338, 0.5004, 0.0135], ["C", 0.0016, 0.8355, 0.0134], ["C", 0.9987, 0.3356, 0.0136], ["Si", 0.1663, 0.6666, 0.0543], ["Si", 0.3343, 0.0007, 0.0537], ["Si", 0.1662, 0.166, 0.0547], ["Si", 0.3328, 0.4998, 0.0552], ["Si", 0.4996, 0.8345, 0.054], ["Si", 0.5003, 0.3327, 0.0546], ["Si", 0.6664, 0.6662, 0.0555], ["Si", 0.8328, 0.0003, 0.0547], ["Si", 0.6656, 0.1663, 0.0535], ["Si", 0.8336, 0.4995, 0.0544], ["Si", 0.0009, 0.8339, 0.0546], ["Si", 0.9995, 0.334, 0.0547], ["C", 0.1667, 0.5, 0.0683], ["C", 0.3333, 0.8333, 0.0683], ["C", 0.1667, 1.0, 0.0683], ["C", 0.3333, 0.3333, 0.0683], ["C", 0.5, 0.6667, 0.0683], ["C", 0.5, 0.1667, 0.0683], ["C", 0.6667, 0.5, 0.0683], ["C", 0.8333, 0.8333, 0.0683], ["C", 0.6667, 1.0, 0.0683], ["C", 0.8333, 0.3333, 0.0683], ["C", 0.0, 0.6667, 0.0683], ["C", 0.0, 0.1667, 0.0683], ["Si", 0.1667, 0.5, 0.1095], ["Si", 0.3333, 0.8333, 0.1095], ["Si", 0.1667, 1.0, 0.1095], ["Si", 0.3333, 0.3333, 0.1095], ["Si", 0.5, 0.6667, 0.1095], ["Si", 0.5, 0.1667, 0.1095], ["Si", 0.6667, 0.5, 0.1095], ["Si", 0.8333, 0.8333, 0.1095], ["Si", 0.6667, 1.0, 0.1095], ["Si", 0.8333, 0.3333, 0.1095], ["Si", 0.0, 0.6667, 0.1095], ["Si", 0.0, 0.1667, 0.1095], ["C", 0.1667, 0.6667, 0.1232], ["C", 0.3333, 0.0, 0.1232], ["C", 0.1667, 0.1667, 0.1232], ["C", 0.3333, 0.5, 0.1232], ["C", 0.5, 0.8333, 0.1232], ["C", 0.5, 0.3333, 0.1232], ["C", 0.6667, 0.6667, 0.1232], ["C", 0.8333, 0.0, 0.1232], ["C", 0.6667, 0.1667, 0.1232], ["C", 0.8333, 0.5, 0.1232], ["C", 0.0, 0.8333, 0.1232], ["C", 0.0, 0.3333, 0.1232], ["Si", 0.1667, 0.6667, 0.1643], ["Si", 0.3333, 0.0, 0.1643], ["Si", 0.1667, 0.1667, 0.1643], ["Si", 0.3333, 0.5, 0.1643], ["Si", 0.5, 0.8333, 0.1643], ["Si", 0.5, 0.3333, 0.1643], ["Si", 0.6667, 0.6667, 0.1643], ["Si", 0.8333, 0.0, 0.1643], ["Si", 0.6667, 0.1667, 0.1643], ["Si", 0.8333, 0.5, 0.1643], ["Si", 0.0, 0.8333, 0.1643], ["Si", 0.0, 0.3333, 0.1643], ["C", 1.0, 0.5, 0.1778], ["C", 0.1667, 0.8333, 0.1778], ["C", 0.0, 0.0, 0.1778], ["C", 0.1667, 0.3333, 0.1778], ["C", 0.3333, 0.6667, 0.1778], ["C", 0.3333, 0.1667, 0.1778], ["C", 0.5, 0.5, 0.1778], ["C", 0.6667, 0.8333, 0.1778], ["C", 0.5, 1.0, 0.1778], ["C", 0.6667, 0.3333, 0.1778], ["C", 0.8333, 0.6667, 0.1778], ["C", 0.8333, 0.1667, 0.1778], ["Si", 1.0, 0.5, 0.219], ["Si", 0.1667, 0.8333, 0.219], ["Si", 0.0, 0.0, 0.219], ["Si", 0.1667, 0.3333, 0.219], ["Si", 0.3333, 0.6667, 0.219], ["Si", 0.3333, 0.1667, 0.219], ["Si", 0.5, 0.5, 0.219], ["Si", 0.6667, 0.8333, 0.219], ["Si", 0.5, 1.0, 0.219], ["Si", 0.6667, 0.3333, 0.219], ["Si", 0.8333, 0.6667, 0.219], ["Si", 0.8333, 0.1667, 0.219], ["C", 0.1667, 0.6667, 0.2327], ["C", 0.3333, 0.0, 0.2327], ["C", 0.1667, 0.1667, 0.2327], ["C", 0.3333, 0.5, 0.2327], ["C", 0.5, 0.8333, 0.2327], ["C", 0.5, 0.3333, 0.2327], ["C", 0.6667, 0.6667, 0.2327], ["C", 0.8333, 0.0, 0.2327], ["C", 0.6667, 0.1667, 0.2327], ["C", 0.8333, 0.5, 0.2327], ["C", 0.0, 0.8333, 0.2327], ["C", 0.0, 0.3333, 0.2327], ["H", 0.1667, 0.6667, 0.256], ["H", 0.3333, 0.0, 0.256], ["H", 0.1667, 0.1667, 0.256], ["H", 0.3333, 0.5, 0.256], ["H", 0.5, 0.8333, 0.256], ["H", 0.5, 0.3333, 0.256], ["H", 0.6667, 0.6667, 0.256], ["H", 0.8333, 0.0, 0.256], ["H", 0.6667, 0.1667, 0.256], ["H", 0.8333, 0.5, 0.256], ["H", 0.0, 0.8333, 0.256], ["H", 0.0, 0.3333, 0.256], ["N", 0.1802, 0.8492, 0.633], ["Ho", 0.8361, 0.9671, 0.6596], ["O", 0.1484, 0.9774, 0.8547], ["O", 0.1724, 0.8325, 0.9639], ["O", 0.8324, 0.9163, 0.7605], ["O", 0.1393, 0.7197, 0.8468], ["O", 0.111, 0.1452, 0.7547], ["O", 0.6504, 0.3293, 0.6336], ["O", 0.6748, 0.4216, 0.8307], ["O", 0.0112, 0.3256, 0.9114], ["O", 0.5738, 0.1898, 0.7805], ["O", 0.5419, 0.2276, 0.8845], ["O", 0.9001, 0.1992, 0.7867], ["Al", 0.3279, 0.3537, 0.9502], ["Ho", 0.5581, 0.2904, 0.7427], ["Ho", 0.1399, 0.983, 0.938], ["O", 0.4922, 0.9675, 0.7411], ["O", 0.6532, 0.81, 0.6322], ["Al", 0.799, 0.7511, 0.7806], ["O", 0.6234, 0.9469, 0.6819], ["O", 0.1632, 0.3377, 0.9652], ["Ho", 0.3202, 0.78, 0.9313], ["O", 0.2617, 0.5684, 0.8821], ["O", 0.4966, 0.9833, 0.6298], ["Al", 0.8834, 0.3903, 0.7046], ["Ho", 0.9127, 0.5563, 0.8444], ["Al", 0.45, 0.5405, 0.7307], ["Ho", 0.7673, 0.2758, 0.8067], ["O", 0.8456, 0.6613, 0.6324], ["O", 0.1364, 0.2505, 0.8681], ["O", 0.4832, 0.4351, 0.7552], ["Al", 0.1806, 0.39, 0.8938], ["Al", 0.1012, 0.9518, 0.8171], ["O", 0.4331, 0.858, 0.798], ["Al", 0.958, 0.078, 0.778], ["O", 0.3754, 0.0221, 0.6727], ["O", 0.952, 0.7822, 0.8039], ["Ho", 0.9122, 0.8408, 0.7193], ["O", 0.3775, 0.28, 0.8443], ["Al", 0.1936, 0.0135, 0.656], ["N", 0.3297, 0.188, 0.9613], ["Ho", 0.5015, 0.6115, 0.8934], ["O", 0.852, 0.1769, 0.9638], ["Al", 0.5484, 0.0663, 0.8744], ["O", 0.989, 0.0005, 0.9641], ["O", 0.8621, 0.4627, 0.89], ["Ho", 0.3333, 0.685, 0.8393], ["Al", 0.2165, 0.0587, 0.7602], ["O", 0.0247, 0.0045, 0.6326], ["Ho", 0.0287, 0.6714, 0.6631], ["O", 0.5153, 0.7312, 0.7374], ["Al", 0.0032, 0.3395, 0.9499], ["Ho", 0.6717, 0.5386, 0.6638], ["O", 0.6349, 0.6823, 0.7954], ["Ho", 0.6241, 0.1462, 0.6624], ["O", 0.2665, 0.4904, 0.8137], ["O", 0.7186, 0.2283, 0.7121], ["N", 0.7108, 0.114, 0.8949], ["O", 0.165, 0.3375, 0.6317], ["Al", 0.6655, 0.6556, 0.9515], ["O", 0.33, 0.6549, 0.9646], ["O", 0.0341, 0.0742, 0.8117], ["O", 0.0775, 0.882, 0.6843], ["Ho", 0.2952, 0.9186, 0.7153], ["Al", 0.5367, 0.2771, 0.8491], ["O", 0.3511, 0.6956, 0.6324], ["Al", 0.3089, 0.3123, 0.6473], ["O", 0.8232, 0.6653, 0.9662], ["O", 0.8229, 0.4909, 0.6843], ["O", 0.8322, 0.6608, 0.7512], ["O", 0.6916, 0.6236, 0.916], ["Al", 0.2396, 0.161, 0.8691], ["O", 0.3215, 0.1692, 0.6296], ["O", 0.2213, 0.193, 0.6759], ["Ho", 0.9056, 0.5895, 0.9289], ["O", 0.008, 0.5197, 0.7283], ["Al", 0.3357, 0.852, 0.6512], ["O", 0.7451, 0.7543, 0.6836], ["O", 0.934, 0.494, 0.8002], ["O", 0.5432, 0.1141, 0.8353], ["O", 0.6731, 0.8138, 0.9655], ["Ho", 0.0758, 0.2944, 0.8253], ["Al", 0.4384, 0.0314, 0.8006], ["Ho", 0.5098, 0.1946, 0.9326], ["O", 0.6651, 0.346, 0.9622], ["O", 0.2472, 0.7165, 0.7488], ["Al", 0.8591, 0.2943, 0.8865], ["O", 0.0117, 0.493, 0.6317], ["Al", 0.4277, 0.8035, 0.7611], ["O", 0.1101, 0.8843, 0.7434], ["Ho", 0.6855, 0.9884, 0.9345], ["O", 0.2705, 0.1103, 0.9031], ["O", 0.9113, 0.0486, 0.7048], ["Ho", 0.1283, 0.2433, 0.7121], ["Ho", 0.0281, 0.6672, 0.7684], ["O", 0.3272, 0.4034, 0.9145], ["O", 0.5064, 0.6382, 0.8486], ["N", 0.997, 0.4981, 0.9605], ["Ho", 0.6945, 0.997, 0.7261], ["O", 0.4698, 0.4723, 0.6331], ["N", 0.8357, 0.1699, 0.6362], ["Ho", 0.4963, 0.7117, 0.6713], ["O", 0.5187, 0.7917, 0.9149], ["O", 0.0075, 0.3499, 0.6852], ["Al", 0.1958, 0.5963, 0.7181], ["O", 0.4966, 0.5045, 0.9656], ["Ho", 0.481, 0.4936, 0.8129], ["Al", 0.1933, 0.8566, 0.8737], ["O", 0.3782, 0.9078, 0.8796], ["N", 0.4982, 0.9993, 0.9566], ["O", 0.9097, 0.3267, 0.848], ["N", 0.261, 0.7203, 0.6853], ["O", 0.2585, 0.4739, 0.7247], ["N", 0.2636, 0.0152, 0.795], ["Al", 0.0015, 0.3344, 0.6472], ["O", 0.3474, 0.1387, 0.7323], ["O", 0.1026, 0.7856, 0.9075], ["O", 0.4859, 0.5155, 0.6926]]}, "definitions": "The barrier for holes is the channel's valence edge less the insulator's, and that for electrons is the insulator's conduction edge less the channel's. By our own rule, the glass's valence edge passes over one filled level for every 20 anions, which in oxides usually puts it 0.2 to 0.7 eV under the highest, and with nitrogen can put it further. Its conduction edge passes over up to as many empty levels that are spread over fewer than ten atoms.", "run_times": ["r²SCAN and HSE06 on the channel's crystal in our DFT code (8 atoms): 8 s on 16 vCPUs (Intel Xeon).", "melt, quench and vibrations of the glass with PET-MAD, 6 runs (107 atoms): 2,493 to 2,924 s each on 4 vCPUs (AMD EPYC).", "r²SCAN relaxation of the glass in our DFT code, 6 runs (107 atoms): 210 to 555 s each on 16 vCPUs (Intel Xeon).", "levels of the glass in our DFT code, once with HSE06 and twice with dielectric-dependent PBE0, 6 runs (107 atoms): 309 to 579 s each on 16 vCPUs (Intel Xeon).", "melt and quench of the insulator on the channel with PET-MAD, 10 runs (286 atoms): 838 to 1,569 s each on 16 vCPUs (AMD EPYC, Intel Xeon).", "r²SCAN relaxation of the stack in our DFT code, 10 runs (382 atoms): 249 to 784 s each on 16 vCPUs (Intel Xeon)."]}